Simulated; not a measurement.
{"formula": "NbSbF10", "space_group": "P-1", "property": "band gap", "method": {"name": "HSE06, without phonons or spin–orbit coupling, but for the values that name the coupling", "program": "dft", "known_error": "We have no test on such crystals, and in our tests on other compounds of early transition metals HSE06 was usually wider than the measured gap, mostly an edge of absorption, by 0.4 to 1.0 eV."}, "notes": ["The change that spin–orbit coupling makes to the gap is from HSE06 made self-consistent with it."], "values": {"band_gap_eV": 7.02, "gap_type": "direct", "valence_top_at": "Γ", "conduction_bottom_at": "Γ", "least_direct_gap_eV": 7.02, "band_gap_with_spin_orbit_eV": 7.02, "least_direct_gap_with_spin_orbit_eV": 7.02}, "structure": {"cell": {"a": 5.526, "b": 7.083, "c": 9.166, "alpha": 87.47, "beta": 74.67, "gamma": 79.65}, "sites": [["Nb", "2i", 0.1697, 0.3588, 0.2123], ["Sb", "2i", 0.4712, 0.2316, 0.6876], ["F", "2i", 0.0309, 0.1828, 0.1393], ["F", "2i", 0.0438, 0.3344, 0.417], ["F", "2i", 0.2099, 0.4644, 0.7411], ["F", "2i", 0.2139, 0.0956, 0.6862], ["F", "2i", 0.2018, 0.5356, 0.0567], ["F", "2i", 0.2581, 0.9749, 0.3565], ["F", "2i", 0.2931, 0.5946, 0.3039], ["F", "2i", 0.435, 0.1971, 0.8955], ["F", "2i", 0.4837, 0.7017, 0.5155], ["F", "2i", 0.499, 0.7568, 0.8206]], "relaxed_in": "r²SCAN+rVV10", "starting_structure": "a calculated one from the Open Quantum Materials Database"}, "ground_state": {"method": "r²SCAN+rVV10", "program": "dft", "energy_above_hull_meV_per_atom": 0, "band_gap_eV": 5.46, "band_gap_with_spin_orbit_eV": 5.45, "magnetic_order": "none"}, "run_times": {"this_property": ["HSE06 single point with band energies (24 atoms, 18 k-points, bands at 6 k-points): 21 s on 16 vCPUs (AMD EPYC).", "HSE06 single point (24 atoms, 12 k-points): 12 s on 16 vCPUs (AMD EPYC).", "HSE06+SOC single point (24 atoms, 12 k-points): 75 s on 16 vCPUs (AMD EPYC).", "Together these used 29 vCPU-minutes."]}}